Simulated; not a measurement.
{"formula": "K2BaNpS4", "space_group": "P2/m", "property": "effective masses", "method": {"name": "r²SCAN+rVV10 without spin–orbit coupling or phonons, as the bare bands' conductivity masses, averaged over each edge's carriers at 300 K", "program": "The DFT code and BoltzTraP2 26.3.1", "known_error": "We have no test on magnets or on bands as narrow as its electrons', whose masses depend strongly on the functional, and whose real carriers often hop as small polarons."}, "notes": ["A carrier's mass is the harmonic mean over directions.", "The distance to the next band is the least at one k-point, among the states within 0.1 eV of the edge.", "A density-of-states mass is that of one band with both spins which would hold as many carriers.", "The moments are held in their order, which a real crystal may have lost at 300 K. Another order, even of nearly the same energy, can halve or double a heavy mass.", "Values are capped at 50 mₑ. A heavier mass is only rough, and the interpolation's noise can make it far too light.", "In reality an actinide's 5f bands are much changed by spin–orbit coupling and by correlation, which are left out, so the figures for any edge that is made of them are only a rough guide.", "Coordinates of k are in the reciprocal axes of the conventional cell.", "The remaining notes are on the crystal's structure and ground state.", "A partly filled 5f shell has several states in r²SCAN, and a calculation can end in one that is up to 0.1 eV per atom above the lowest, with another gap and another ranking of the magnetic orders.", "The ground state's moments on neptunium are the spins alone, without the orbital moments that spin–orbit coupling brings. The real moments on neptunium, and their order, may be quite different, or they may vanish.", "r²SCAN puts the filled 5f levels of neptunium too high and the empty ones too low, so the real gap may be much wider than r²SCAN's.", "r²SCAN+rVV10 can choose the wrong magnetic order, or give one to a crystal that really has none."], "caution": "Some of these results are doubtful; see the notes after them.", "values": {"electron_mass_mₑ": 9.5, "electron_masses_by_direction_mₑ": {"along b": 4.7, "at 2° from a": 11, "at 2° from the normal to the ab plane": "over 50"}, "electron_density_of_states_mass_mₑ": 9.7, "effective_density_of_conduction_states_at_300_K_per_cm3": 7.6e+20, "conduction_bottom_at": "zone-boundary point k = (0, 0.5, 0.5)", "distance_to_the_next_conduction_band_of_its_spin_eV": 0.0, "distance_to_the_conduction_bottom_of_the_other_spin_eV": 0.9, "hole_mass_mₑ": 2.3, "hole_masses_by_direction_mₑ": {"along a": 1.2, "along b": 2.3, "normal to the ab plane": 42}, "hole_density_of_states_mass_mₑ": 2.1, "effective_density_of_valence_states_at_300_K_per_cm3": 7.7e+19, "valence_top_at": "zone-boundary point k = (0.5, 0.5, −0.5)", "distance_to_the_next_valence_band_of_its_spin_eV": 0.17, "distance_to_the_valence_top_of_the_other_spin_eV": 0.6}, "structure": {"cell": {"a": 7.623, "b": 4.238, "c": 7.6, "beta": 108.77}, "sites": [["K", "1a", 0, 0, 0], ["K", "1e", 0.5, 0.5, 0], ["Ba", "1f", 0, 0.5, 0.5], ["Np", "1g", 0.5, 0, 0.5], ["S", "2m", 0.2806, 0, 0.7118], ["S", "2n", 0.291, 0.5, 0.2946]], "relaxed_in": "r²SCAN+rVV10", "starting_structure": "a calculated one from the Alexandria database"}, "ground_state": {"method": "r²SCAN+rVV10", "program": "dft", "energy_above_hull_meV_per_atom": 55, "magnetic_order": "ferromagnetic", "kind_of_order_is_decided_in_this_method": false}, "notes_on_the_results": {"notes": ["Electrons, whose edge lies at the zone-boundary point k = (0, 0.5, 0.5): 4.74 mₑ along b, 10.9 at 2° from a and over 70 at 2° from the normal to the ab plane, with a harmonic mean of 9.46. Their density-of-states mass, that of one band with both spins which would hold as many carriers as all their valleys do, is 9.69 mₑ. At the edge's own wavevector, the next band of its spin lies 0.15 eV higher. Among the states within 0.1 eV of the edge, that vertical distance falls to zero. The other spin's edge lies about 0.90 eV higher.", "HSE06 puts the valence top at Γ, so the holes' masses may differ from these.", "The gap of these bands, 0.90 eV, is well under HSE06's, 2.20, so their edges may be other states than the real ones, or have other shapes.", "The remaining notes are on the crystal's structure and ground state.", "The magnetic order is undecided, since the lowest states are too close to rank with confidence."]}, "run_times": {"this_property": ["r²SCAN+rVV10 single point with band energies, 5 runs (8 atoms, 200 k-points, spin-polarised): from 47 s (bands at 72 k-points) to 71 s (bands at 265 k-points) on 16 vCPUs (Intel Xeon), summing to 5.2 min.", "BoltzTraP2, band interpolation and Boltzmann transport (8 atoms, 7 bands, 592 irreducible k-points): 8 s on 4 vCPUs (AMD EPYC).", "Together these used 84 vCPU-minutes."]}}